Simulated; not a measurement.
{"formula": "Hf2VNi2Pd2As4", "space_group": "Pm", "property": "orbital make-up of the electronic states", "method": {"name": "r²SCAN, with Löwdin's projections of the states", "program": "our DFT code", "known_error": "In our tests on 61 crystals, our DFT code and VASP agreed within 0.05 eV on a centre and 1 point on a share nine times in ten, but another choice of orbitals often changes a share by 10 to 60% of itself, and typically moves a centre by 0.1 eV, or by 0.3 for an early metal's d and 0.7 for a metal's p."}, "notes": ["Our DFT code projects the states on free atoms' orbitals, made orthogonal by Löwdin's method, and our own script averages over energy, so counts and shares are approximate.", "A shell's centre is the mean energy of the middle 80% of its filled states, over all its element's atoms, and its marks are the means around their 10% and 90% points. Its count includes its share of the bonds, so a formally empty shell has one too.", "Energies are from the Fermi level, and states are counted down to −12 eV, or −17 for Hf 5d, V 3d, As 4s and As 4p. A shell may have gaps between its marks, so its centre is a mean and needn't be a level. Weight in a distant band can pull a mark far out, and the centre too.", "Densities of states are of both spins, and are converged to about 5%, except beside narrow peaks and in dips. Those at the Fermi level are averaged over about 0.1 eV, so beside a steep edge they take in its tail.", "The rest of the states lies in shells that aren't named, such as most elements' outer s, or in no orbital, as between the atoms. Most metals' empty p shells aren't projected on, so their neighbours' counts and shares take in part of that weight.", "These states are calculated without spin–orbit coupling, which would split Hf 5d.", "The remaining notes are on the crystal's structure and ground state.", "r²SCAN can give a metal moments that are too large, or that the real one lacks, and can choose the wrong order."], "structure": {"cell": {"a": 6.342, "b": 3.842, "c": 7.345, "beta": 90.75}, "sites": [["Hf", "1a", 0, 0, 0], ["Hf", "1b", 0.0767, 0.5, 0.6121], ["V", "1a", 0.5155, 0, 0.1293], ["Ni", "1a", 0.9111, 0, 0.3596], ["Ni", "1b", 0.1565, 0.5, 0.2495], ["Pd", "1a", 0.3901, 0, 0.7302], ["Pd", "1b", 0.6924, 0.5, 0.8731], ["As", "1a", 0.2952, 0, 0.4025], ["As", "1a", 0.7844, 0, 0.6614], ["As", "1b", 0.2948, 0.5, 0.9511], ["As", "1b", 0.77, 0.5, 0.2161]], "relaxed_in": "r²SCAN", "starting_structure": "a calculated one from the Open Quantum Materials Database"}, "values": {"filled_shells": {"Hf 5d": {"electrons_per_atom": 3.1, "centre_eV": -3.25, "lower_mark_eV": null, "upper_mark_eV": -0.7}, "V 3d": {"electrons_per_atom": 3.9, "centre_eV": -1.8, "lower_mark_eV": -5.0, "upper_mark_eV": -0.4}, "Ni 3d": {"electrons_per_atom": 8.9, "centre_eV": -2.32, "lower_mark_eV": -4.2, "upper_mark_eV": -1.0}, "Pd 4d": {"electrons_per_atom": 9.2, "centre_eV": -3.73, "lower_mark_eV": -5.6, "upper_mark_eV": -1.7}, "As 4s": {"electrons_per_atom": 1.6, "centre_eV": -12.1, "lower_mark_eV": -13.0, "upper_mark_eV": -7.4}, "As 4p": {"electrons_per_atom": 3.8, "centre_eV": -4.29, "lower_mark_eV": -6.5, "upper_mark_eV": -1.2}}, "states_at_the_fermi_level_per_eV_per_atom": 0.26, "mean_states_per_eV_per_atom_in_ranges_from_the_fermi_level": {"−1.5 to 0 eV": 0.65, "−0.3 to 0 eV": 0.38, "0 to 0.3 eV": 0.2, "0 to 1.5 eV": 0.45}, "shares_at_the_fermi_level_percent": {"V 3d": 26, "Ni 3d": 22, "As 4p": 19, "Hf 5d": 17, "Pd 4d": 10, "As 4s": 1, "the rest": 4}, "states_at_the_fermi_level_per_eV_per_atom_of_its_element": {"Hf 5d": 0.24, "V 3d": 0.75, "Ni 3d": 0.32, "Pd 4d": 0.15, "As 4s": 0.01, "As 4p": 0.14}}, "ground_state": {"method": "r²SCAN", "program": "our DFT code", "energy_above_hull_meV_per_atom": 21, "magnetic_order": "antiferromagnetic"}, "notes_on_the_results": {"notes": ["Part of Hf 5d lies far down, among the s bands, which pull its lower mark down to −8.6 eV, so that isn't given as a value.", "Within 1.5 eV of the Fermi level the density of states, per eV and atom and averaged over about 0.1 eV, is highest (0.92) at the lower end of that range. Within 1.5 eV of the Fermi level it is lowest (0.20) at +0.15 eV."]}, "run_times": {"this_property": ["Our DFT code, r²SCAN single point with density of states (22 atoms, 162 k-points, 935-point k-mesh for the density of states, spin-polarised): 6.8 min on 16 vCPUs (AMD EPYC)."]}}